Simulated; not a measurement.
{"material": "amorphous SiO₂/largely crystalline HfO₂ with an oxide layer of 50% Sr and 50% V", "family": "dipole layers between amorphous silica and largely crystalline hafnia", "design": {"dopant": "V", "codopant": "Sr", "share": 50}, "added_cations_1e14_per_cm2": {"Sr": 3.63, "V": 3.63}, "method": "Learned potentials made this structure. NEP89 quenched the two films, and PET-MAD relaxed them, and then, with every mass set to 25 u, melted the middle of the stack at 5000 K, held it at 3200 K for 4.5 ps, cooled it to 1400 K in 9 ps and then to 100 K, and relaxed it. r²SCAN at 500 eV (PAW, Γ point, dipole correction) then relaxed it for up to 12 steps, towards 0.12 eV/Å. Atoms tagged 0 stayed where the potentials put them, and those tagged 2 moved as one body. The undoped stacks' and crystalline oxides' values were calculated beforehand in the DFT code, with the same PAW files. A threshold shift is the vacuum step of a blank, which is the same stack with a layer of HfO₂, less this stack's.", "check_against_measurements": "This method missed its check: for six elements, differences between mean shifts were 0.32 V off, where 0.25 was allowed and predicting no change gives 0.44. That supports a large change's direction, and not its size. The other quantities are unchecked. Measured with Sr alone, in other stacks: the most negative of five caps of unknown dose (Kirsch et al., Applied Physics Letters, 2008), whose shifts were 0.25 to 0.6 V in size (Sivasubramani et al., VLSI Symposium 2007). No measured shift was compared for V.", "limits": "There is no silicon channel, gate metal or fixed charge, and the layer was put at the interface by hand. The potentials have no explicit long-range electrostatics. PET-MAD's energies favour large dipoles more than r²SCAN's do, so it probably exaggerates differences between layers. The slab's free faces can set its gap. The melt's height is fixed by an assumed volume for each oxide, which the added thickness mostly repeats.", "note": "This is one small glass. Its step scatters from glass to glass by 0.6 to 1.2 V, depending on the layer, so only the mean of many is a prediction. A state's shares are as the DFT code divides it among the atoms, and another division would give other shares.", "zero_of_the_shifts": "The blank only adds HfO₂ to HfO₂, which should shift nothing, yet its vacuum step lies 0.26 ± 0.05 V from that of the stack with no layer, for an unknown cause. So the zero of these shifts is unsure by about that much, and those from the blank were mostly more negative than the measured ones.", "threshold_shift_of_all_cells_V": {"mean": -0.648, "standard_error": 0.08, "cells": 126, "mean_from_the_stack_with_no_layer": -0.387}, "r2SCAN": {"vacuum_step_hafnia_less_silica_eV": -0.927, "slab_gap_eV": 2.848, "highest_filled_state_shares": {"O": 0.95, "Si": 0.0, "Hf": 0.04, "V": 0.01, "Sr": 0.0}, "lowest_empty_state_shares": {"O": 0.27, "Si": 0.02, "Hf": 0.02, "V": 0.69, "Sr": 0.0}, "threshold_shift_V": -0.469, "largest_force_left_eV_per_angstrom": 0.117, "dopants": {"Sr": {"effective_coordination_number": 5.22, "oxygen_bond_angstrom": 2.513, "share_of_its_oxygens_on_Si": 0.3, "share_of_its_oxygens_on_Hf": 0.52}, "V": {"effective_coordination_number": 3.81, "oxygen_bond_angstrom": 1.712, "share_of_its_oxygens_on_Si": 0.19, "share_of_its_oxygens_on_Hf": 0.56}}, "Si_O_Si_bridges": 45, "oxygens_on_one_Si": 6, "O_O_bonds": 0}, "structure_from_the_learned_potentials": {"cell_angstrom": [10.5, 10.5, 30.0], "elements": "O O Si O Si O O O O O Si Si O O O O O O O Si O O Si O O O O O Si O O O O Si O Si O Si O O Si O O O Si O O O Si O Si Si Si Si Si O O O O O O O O O Si Si Si Si O Si O Si O O O Hf O O O O O O O Hf Hf O O O O O Hf Hf O O O O O O Hf Hf O O Hf O Hf O O Hf Hf O Hf Hf O O Hf O Hf O O Hf O O O O O O Hf O Hf O O Hf O O O Hf O Hf Hf O O Hf Hf O O V O O O O O Sr O O O O V O O V O Sr O V Sr Sr", "tags": "1110110010000111110001001100101010111010100110110100000000110000011111112122121211122221112122111121111112211221122212222121222211221112112221121111111111111111111111", "positions_angstrom": [[2.958, 3.688, 12.087], [10.27, 4.024, 9.566], [1.66, 0.622, 9.603], [2.556, 7.418, 8.894], [10.338, 2.65, 10.457], [6.915, 2.106, 13.268], [2.048, 0.667, 8.067], [3.734, 3.728, 6.133], [1.521, 9.566, 10.051], [0.396, 8.59, 7.849], [4.088, 7.032, 8.544], [5.14, 9.681, 7.014], [4.251, 5.845, 7.456], [2.095, 1.169, 13.297], [6.025, 10.312, 12.648], [8.016, 4.352, 12.665], [0.284, 7.281, 10.127], [0.752, 5.433, 11.954], [7.866, 5.01, 7.744], [4.957, 4.532, 6.818], [5.914, 10.472, 8.216], [8.194, 0.031, 9.521], [1.022, 4.642, 8.707], [4.654, 8.32, 7.754], [6.388, 1.556, 10.687], [6.484, 8.872, 10.403], [7.579, 8.41, 8.045], [7.849, 2.363, 8.484], [7.302, 3.57, 13.89], [9.134, 9.117, 5.972], [6.138, 4.231, 14.668], [1.551, 3.405, 7.795], [7.128, 4.301, 10.11], [1.189, 8.236, 9.197], [7.465, 8.137, 12.806], [10.224, 6.595, 11.468], [4.857, 8.095, 12.186], [7.139, 3.821, 8.564], [3.266, 6.159, 11.894], [9.204, 5.132, 5.601], [2.236, 4.973, 11.452], [6.347, 9.361, 5.939], [3.873, 10.435, 6.341], [2.17, 4.949, 9.811], [6.281, 8.87, 11.995], [7.524, 7.031, 5.858], [6.066, 5.828, 11.916], [0.237, 1.372, 9.565], [2.306, 0.413, 6.483], [2.708, 1.338, 10.588], [7.704, 5.474, 6.196], [7.001, 9.549, 9.039], [0.225, 5.644, 5.989], [2.143, 3.384, 6.253], [7.676, 8.526, 6.42], [5.615, 3.677, 8.035], [6.231, 4.824, 5.789], [2.024, 1.841, 5.75], [4.881, 6.672, 9.871], [8.846, 2.234, 10.965], [0.423, 7.21, 5.533], [0.58, 5.734, 7.583], [1.295, 9.807, 5.818], [1.266, 4.502, 5.424], [0.193, 8.676, 6.258], [4.738, 6.619, 11.477], [7.472, 5.188, 11.41], [7.822, 1.548, 9.91], [8.697, 6.199, 11.095], [5.906, 1.398, 12.228], [4.364, 1.688, 12.474], [2.714, 2.051, 12.086], [9.137, 6.958, 22.741], [8.829, 0.332, 18.734], [7.388, 9.711, 24.514], [5.64, 8.422, 24.135], [0.374, 0.389, 20.719], [2.142, 4.439, 22.551], [1.954, 2.746, 19.198], [3.892, 2.029, 24.573], [7.459, 8.32, 20.621], [2.526, 5.498, 18.775], [3.907, 5.647, 20.905], [9.144, 3.18, 24.139], [0.389, 0.595, 23.04], [5.646, 4.43, 22.554], [0.393, 2.029, 24.568], [3.878, 8.349, 20.626], [3.864, 0.355, 20.968], [5.337, 2.95, 18.785], [9.138, 8.423, 24.133], [9.162, 9.44, 20.366], [3.885, 9.713, 24.509], [7.389, 7.271, 24.561], [5.563, 0.476, 19.078], [9.594, 2.648, 19.65], [3.877, 3.093, 20.849], [7.406, 0.356, 20.906], [7.389, 5.84, 23.035], [7.234, 1.654, 19.253], [7.253, 3.116, 20.589], [8.813, 5.459, 18.794], [5.664, 9.47, 20.445], [3.0, 9.975, 16.192], [2.096, 9.411, 20.418], [3.887, 7.273, 24.561], [3.89, 4.468, 24.507], [2.26, 4.384, 20.395], [0.428, 1.392, 18.826], [0.385, 9.714, 24.505], [3.888, 5.842, 23.035], [7.376, 6.879, 19.119], [7.345, 5.639, 20.913], [7.394, 2.026, 24.576], [3.89, 0.595, 23.047], [0.391, 4.469, 24.502], [3.951, 6.954, 19.078], [5.643, 9.681, 22.556], [2.14, 6.961, 22.737], [5.644, 3.177, 24.141], [2.142, 1.709, 22.753], [7.615, 2.677, 17.449], [5.639, 6.955, 22.744], [0.366, 8.346, 20.43], [2.137, 9.685, 22.551], [9.142, 4.434, 22.551], [2.142, 3.18, 24.137], [5.643, 1.706, 22.76], [8.77, 9.548, 16.962], [6.828, 9.573, 16.934], [9.14, 1.709, 22.755], [7.391, 0.592, 23.048], [0.4, 5.201, 20.778], [4.345, 7.064, 17.052], [1.145, 8.028, 16.325], [2.138, 8.425, 24.13], [0.342, 10.291, 17.364], [5.568, 4.263, 20.454], [0.389, 5.844, 23.029], [7.394, 4.467, 24.509], [9.134, 9.684, 22.554], [9.021, 4.344, 20.427], [3.822, 1.662, 19.44], [0.39, 7.273, 24.557], [0.783, 2.705, 11.726], [1.834, 9.274, 17.13], [5.45, 8.357, 15.066], [8.825, 0.826, 15.783], [7.012, 6.85, 16.909], [5.688, 8.205, 18.828], [8.677, 3.328, 14.847], [0.406, 6.643, 18.393], [2.352, 8.279, 18.609], [2.315, 0.292, 18.878], [9.073, 8.583, 15.178], [10.213, 7.618, 12.734], [5.8, 8.063, 16.637], [8.938, 8.227, 18.511], [5.653, 5.652, 18.996], [9.007, 8.647, 13.48], [10.389, 2.553, 17.039], [10.299, 1.69, 13.605], [9.262, 10.155, 12.955], [8.867, 2.41, 16.344], [3.71, 9.881, 13.899], [5.547, 4.693, 16.788]]}, "structure_after_r2SCAN": {"cell_angstrom": [10.5, 10.5, 30.0], "elements": "O O Si O Si O O O O O Si Si O O O O O O O Si O O Si O O O O O Si O O O O Si O Si O Si O O Si O O O Si O O O Si O Si Si Si Si Si O O O O O O O O O Si Si Si Si O Si O Si O O O Hf O O O O O O O Hf Hf O O O O O Hf Hf O O O O O O Hf Hf O O Hf O Hf O O Hf Hf O Hf Hf O O Hf O Hf O O Hf O O O O O O Hf O Hf O O Hf O O O Hf O Hf Hf O O Hf Hf O O V O O O O O Sr O O O O V O O V O Sr O V Sr Sr", "tags": "1110110010000111110001001100101010111010100110110100000000110000011111112122121211122221112122111121111112211221122212222121222211221112112221121111111111111111111111", "positions_angstrom": [[2.901, 3.716, 12.12], [10.256, 4.024, 9.545], [1.638, 0.633, 9.599], [2.556, 7.418, 8.894], [10.309, 2.662, 10.452], [6.792, 2.179, 13.292], [2.048, 0.667, 8.067], [3.734, 3.728, 6.133], [1.528, 9.576, 10.039], [0.396, 8.59, 7.849], [4.088, 7.032, 8.544], [5.14, 9.681, 7.014], [4.251, 5.845, 7.456], [2.002, 1.217, 13.312], [5.967, 10.358, 12.642], [7.934, 4.381, 12.684], [0.271, 7.336, 10.174], [0.723, 5.482, 11.975], [7.866, 5.01, 7.744], [4.957, 4.532, 6.818], [5.914, 10.472, 8.216], [8.172, 0.043, 9.545], [1.022, 4.642, 8.707], [4.654, 8.32, 7.754], [6.35, 1.593, 10.698], [6.46, 8.89, 10.405], [7.579, 8.41, 8.045], [7.849, 2.363, 8.484], [7.17, 3.65, 13.914], [9.134, 9.117, 5.972], [6.015, 4.316, 14.71], [1.551, 3.405, 7.795], [7.117, 4.325, 10.106], [1.189, 8.236, 9.197], [7.393, 8.2, 12.837], [10.188, 6.649, 11.512], [4.799, 8.134, 12.166], [7.139, 3.821, 8.564], [3.247, 6.173, 11.889], [9.204, 5.132, 5.601], [2.196, 5.002, 11.468], [6.347, 9.361, 5.939], [3.873, 10.435, 6.341], [2.145, 4.958, 9.826], [6.217, 8.916, 11.994], [7.524, 7.031, 5.858], [6.042, 5.867, 11.914], [0.211, 1.374, 9.57], [2.306, 0.413, 6.483], [2.659, 1.379, 10.588], [7.704, 5.474, 6.196], [7.001, 9.549, 9.039], [0.225, 5.644, 5.989], [2.143, 3.384, 6.253], [7.676, 8.526, 6.42], [5.615, 3.677, 8.035], [6.231, 4.824, 5.789], [2.024, 1.841, 5.75], [4.873, 6.678, 9.872], [8.818, 2.249, 10.965], [0.423, 7.21, 5.533], [0.58, 5.734, 7.583], [1.295, 9.807, 5.818], [1.266, 4.502, 5.424], [0.193, 8.676, 6.258], [4.711, 6.65, 11.477], [7.442, 5.217, 11.408], [7.787, 1.561, 9.923], [8.68, 6.214, 11.106], [5.828, 1.441, 12.232], [4.282, 1.707, 12.474], [2.623, 2.084, 12.092], [8.752, 7.179, 22.831], [8.458, 0.504, 18.798], [7.003, 9.932, 24.604], [5.255, 8.643, 24.224], [-0.002, 0.602, 20.808], [1.757, 4.659, 22.641], [1.547, 2.947, 19.335], [3.506, 2.249, 24.663], [7.086, 8.529, 20.734], [2.159, 5.703, 18.863], [3.536, 5.867, 20.986], [8.759, 3.401, 24.229], [0.004, 0.815, 23.13], [5.26, 4.651, 22.644], [0.008, 2.249, 24.658], [3.512, 8.564, 20.702], [3.479, 0.574, 21.05], [4.986, 3.159, 18.859], [8.753, 8.644, 24.223], [8.782, 9.648, 20.462], [3.5, 9.934, 24.598], [7.004, 7.492, 24.651], [5.207, 0.688, 19.173], [9.162, 2.825, 19.71], [3.511, 3.309, 20.927], [7.046, 0.576, 20.984], [7.004, 6.06, 23.124], [6.89, 1.872, 19.332], [6.871, 3.328, 20.677], [8.436, 5.646, 18.892], [5.297, 9.683, 20.531], [2.66, 10.145, 16.229], [1.735, 9.631, 20.503], [3.502, 7.494, 24.65], [3.504, 4.689, 24.596], [1.884, 4.598, 20.486], [0.055, 1.581, 18.927], [0.0, 9.935, 24.595], [3.503, 6.062, 23.124], [7.006, 7.073, 19.237], [6.964, 5.849, 20.999], [7.008, 2.247, 24.665], [3.505, 0.815, 23.136], [0.006, 4.69, 24.592], [3.593, 7.154, 19.157], [5.258, 9.902, 22.646], [1.755, 7.182, 22.826], [5.259, 3.398, 24.231], [1.757, 1.93, 22.842], [7.274, 2.804, 17.45], [5.254, 7.176, 22.834], [0.002, 8.567, 20.523], [1.752, 9.905, 22.64], [8.757, 4.654, 22.641], [1.757, 3.401, 24.227], [5.258, 1.926, 22.849], [8.432, 9.693, 17.041], [6.493, 9.719, 16.96], [8.755, 1.93, 22.845], [7.006, 0.813, 23.137], [0.019, 5.398, 20.854], [4.009, 7.255, 17.126], [0.815, 8.195, 16.408], [1.753, 8.646, 24.22], [-0.007, 10.432, 17.479], [5.192, 4.474, 20.537], [0.004, 6.064, 23.119], [7.009, 4.688, 24.599], [8.748, 9.905, 22.644], [8.643, 4.533, 20.519], [3.457, 1.878, 19.529], [0.005, 7.494, 24.646], [0.737, 2.74, 11.731], [1.496, 9.456, 17.199], [5.2, 8.393, 15.091], [8.537, 0.932, 15.833], [6.675, 6.989, 17.012], [5.342, 8.409, 18.917], [8.534, 3.409, 14.877], [0.033, 6.85, 18.502], [1.988, 8.482, 18.693], [1.966, 0.502, 18.944], [8.825, 8.65, 15.273], [10.117, 7.635, 12.812], [5.486, 8.199, 16.696], [8.566, 8.412, 18.616], [5.286, 5.844, 19.06], [8.913, 8.681, 13.576], [10.08, 2.68, 17.125], [10.2, 1.79, 13.653], [9.222, 10.19, 13.078], [8.574, 2.518, 16.398], [3.603, 9.993, 14.001], [5.276, 4.843, 16.82]]}, "run_times": ["melt and quench of 2 cells with the learned potential PET-MAD, 64 runs (166 atoms): 2,007 to 5,670 s each on 4 vCPUs (AMD EPYC, Intel Xeon).", "r²SCAN relaxation, 128 runs (166 atoms): 115 to 1,144 s each on 16 vCPUs (AMD EPYC, Intel Xeon).", "HSE06 single point, 4 runs (166 atoms): 723 to 1,045 s each on 16 vCPUs (AMD EPYC, Intel Xeon)."]}